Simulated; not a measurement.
{"formula": "NaBaCe2(CO3)4F", "space_group": "P6_3/mmc", "property": "magnetic ground state among collinear orders", "method": {"name": "r²SCAN+U (U = 1 eV on Ce)", "program": "dft", "known_error": "On oxides and halides of Ce and uranium we have tested it on only two measured magnets, which are too few to give its error."}, "notes": ["The moments are spins alone, and a site's is that within a sphere whose radius is about 0.4 of its atom's shortest bond.", "The electrons with a U may settle in several states, and this is the lowest that a search found in this cell. The moment on Ce is the spin alone, without the orbital moment, which opposes the spin and is usually larger.", "In our tests on UO₂, CeO₂ and CeF₃, the gap in r²SCAN+U was about 1 to 3 eV too narrow (against the measured gaps in Chen and Kaltsoyannis, J. Phys. Chem. C 126, 11426, 2022; Lukens et al., Chemical Science, 2023; and Itoh et al., Journal of Luminescence, 2009)."], "caution": "Some of these results are doubtful; see the notes after them.", "values": {"magnetic_order": "ferromagnetic", "kind_of_order_is_decided_in_this_method": false, "net_moment_μB_per_formula_unit": 2.0, "magnetisation_T": 0.09, "site_moments_μB": {"Ce": 0.94}, "list_of_orders": [{"order": "spins opposed in none of the Ce–Ce pairs at 4.75 Å, 2/3 at 5.10 Å and 1/3 at 7.34 Å", "energy_meV_per_magnetic_atom": -0.1}, {"order": "spins opposed in none of the Ce–Ce pairs at 4.75 Å, 2/3 at 5.10 Å and 2/3 at 7.34 Å", "energy_meV_per_magnetic_atom": -0.1}, {"order": "spins opposed in all of the Ce–Ce pairs at 4.75 Å, 2/3 at 5.10 Å and 1/3 at 7.34 Å", "energy_meV_per_magnetic_atom": -0.1}, {"order": "spins opposed in all of the Ce–Ce pairs at 4.75 Å, 2/3 at 5.10 Å and 2/3 at 7.34 Å", "energy_meV_per_magnetic_atom": -0.1}, {"order": "parallel spins", "energy_meV_per_magnetic_atom": 0}]}, "structure": {"cell": {"a": 5.099, "c": 22.933}, "sites": [["Na", "2c", "1/3", "2/3", 0.25], ["Ba", "2a", 0, 0, 0], ["Ce", "4f", "1/3", "2/3", 0.6465], ["C", "4e", 0, 0, 0.1775], ["C", "4f", "1/3", "2/3", 0.0665], ["O", "12k", 0.1452, 0.2904, 0.1763], ["O", "12k", 0.4788, 0.9576, 0.0652], ["F", "2d", "1/3", "2/3", 0.75]], "relaxed_in": "r²SCAN+U (U = 1 eV on Ce)", "starting_structure": "a calculated one from the Materials Project"}, "ground_state": {"method": "r²SCAN+U", "program": "dft", "energy_above_hull_meV_per_atom": 0}, "notes_on_the_results": {"notes": ["By their coarse meshes of k-points, the list's energies can be several meV off.", "The lowest orders that were compared lie within 1 meV per magnetic atom of each other, so in this method the crystal would order only below about 10 K, if at all, unless other pairs of spins couple more strongly.", "The magnetic order is undecided, since the lowest states are too close to rank with confidence. One of them has opposed spins and no net moment, and the values are for another. The pairs that O or F bridges at over 140° are Ce–F–Ce at 4.75 Å (180°); and Ce–O–Ce at 5.10 Å (149°).", "This is the lowest state found from 11 collinear starts. The list's distances and energies, per Ce, are from rougher runs with fewer k-points, on the structure relaxed from parallel spins. The differences below zero are too small for those runs to tell, and weren't followed up. In the rougher runs, an opposed order at −0.1 meV per Ce has a gap in r²SCAN+U that is 0.08 eV wider than parallel spins'. The list leaves out further states, from 0.0 up."]}}